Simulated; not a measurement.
{"formula": "CaIn2Bi", "space_group": "P4/mmm", "property": "relaxed structure and formation energy", "method": {"name": "r²SCAN+rVV10", "program": "dft", "known_error": "On compounds with a large volume per atom in our tests, it missed measured formation enthalpies by 0.06 eV per atom and volumes by 1.7% on average. Its competing phases and elements may have used any of our builds. Put on one zero, their energies agreed within 0.13 meV per atom in nine of ten, but about one magnetic run in fifty ended in another state."}, "notes": ["A learned potential took the relaxation's first steps, and DFT finished it. No distortion of lower symmetry was looked for, except any that an order of spins or orbitals brings, so the crystal may be unstable against one.", "The values with spin–orbit coupling rest on a further run, with no atom moved. All the others leave it out.", "The hull is built from a list of measured and predicted phases of these elements, in the same method. Most of those were relaxed by a learned potential and then loosely by DFT, which in a few left the potential's cell as it was.", "Without spin–orbit coupling, which lowers free atoms of Tl, Pb, Bi and Po, the cohesive energy is too high.", "The states at the Fermi level are averaged over about 0.1 eV.", "The formation energy is relative to fcc Ca, fcc In and rhombohedral Bi.", "Our list of phases has no other structure of this formula, so none was compared."], "structure": {"cell": {"a": 4.625, "c": 5.131}, "sites": [["Ca", "1a", 0, 0, 0], ["In", "2e", 0, 0.5, 0.5], ["Bi", "1c", 0.5, 0.5, 0]], "relaxed_in": "r²SCAN+rVV10", "before_relaxation": {"source": "a calculated one from the Alexandria database", "space_group": "P4/mmm", "cell": {"a": 4.712, "c": 5.155}, "sites": [["Ca", "1a", 0, 0, 0], ["In", "2e", 0, 0.5, 0.5], ["Bi", "1c", 0.5, 0.5, 0]]}}, "values": {"formation_energy_eV_per_atom": -0.461, "energy_above_hull_meV_per_atom": 38, "cohesive_energy_eV_per_atom": 2.97, "band_gap_eV": 0.0, "states_at_fermi_level_per_eV_per_atom": 0.38, "unenhanced_sommerfeld_coefficient_mJ_per_K2_per_mol_of_atoms": 0.9, "density_g_per_cm3": 7.24, "volume_Å3_per_atom": 27.44, "magnetic_order": "none", "formation_energy_with_spin_orbit_eV_per_atom": -0.457, "band_gap_with_spin_orbit_eV": 0.0, "states_at_fermi_level_with_spin_orbit_per_eV_per_atom": 0.4, "dimensions_of_bonding": 3, "is_polar": false, "nearest_neighbours_Å": {"Ca–Bi": 3.27, "In–In": 3.27}, "neighbours": {"Ca": "4 Bi at 3.27 Å and 8 In at 3.45 Å [cuboctahedron]", "In": "4 In at 3.27 Å, 4 Ca at 3.45 Å and 4 Bi at 3.45 Å [cuboctahedron]", "Bi": "4 Ca at 3.27 Å and 8 In at 3.45 Å [cuboctahedron]"}, "lowest_mixture_of_other_formulas": [{"formula": "CaInBi", "space_group": "Cmcm", "share_of_atoms": 0.75, "formation_energy_eV_per_atom": -0.665, "structure_is_by_analogy": true}, {"formula": "In", "share_of_atoms": 0.25}], "energy_above_that_mixture_meV_per_atom": 38}, "notes_on_the_results": {"notes": ["The relaxed crystal is itself among the listed phases, one from Alexandria.", "No moments survive from a start with parallel spins."]}, "run_times": {"relaxation_and_ground_state": ["The learned potential PET-MAD, first guess at the structure, which DFT may not use (4 atoms): 9 s on 4 vCPUs (AMD EPYC).", "r²SCAN+rVV10 single point, 3 runs (4 atoms): from 4 s (288 k-points, light settings) to 7 s (5×5×5 k-mesh, spin-polarised) on 4 vCPUs, summing to 16 s.", "r²SCAN+rVV10 relaxation, 2 runs (4 atoms): 13 s (1,764 k-points, 5 steps) and 15 s (320 k-points, 6 steps) on 4 vCPUs.", "r²SCAN+rVV10 single point with band energies (4 atoms, 392 k-points, bands at 193 k-points): 7 s on 4 vCPUs (AMD EPYC 9R45).", "r²SCAN+rVV10 single point with density of states (4 atoms, 1,372 k-points): 10 s on 4 vCPUs (AMD EPYC 9R45).", "r²SCAN+rVV10+SOC single point with density of states (4 atoms, 1,372 k-points): 3 s on one H100 GPU.", "Together these used 4.7 vCPU-minutes and 3 s of an H100."]}}